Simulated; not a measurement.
{"formula": "Fe17O18", "space_group": "P-1", "property": "band gap and magnetic moments under pressure", "method": {"name": "r²SCAN+U (U = 2.5 eV on Fe), from cells of slightly less and more volume with the shape and atoms relaxed, at 0 K", "program": "dft", "known_error": "In our tests of r²SCAN on nine mostly stiff crystals without moments, the gap's dE/d ln V was on average 1.0 eV from the measured one and its dE/dP 7 meV per GPa, though a soft crystal's error per GPa can be many times that, and those tests say nothing of a magnet's slopes."}, "notes": ["The remaining notes are on the crystal's structure and ground state.", "In our tests on oxides, the gap in r²SCAN with a U missed measured ones by 0.5 eV on average, and was about as often too wide as too narrow.", "r²SCAN+U can choose the wrong magnetic order, or give one to a crystal that really has none."], "caution": "The crystal's structure or ground state is in some doubt; see the notes after the results.", "values": {"gap_slope_with_pressure_meV_per_GPa": -8.8, "gap_slope_with_log_volume_eV": 1.46, "least_direct_gap_slope_with_log_volume_eV": null, "log_moment_slope_with_log_volume": 0.11, "hydrostatic_bulk_modulus_GPa": 165}, "structure": {"cell": {"a": 6.785, "b": 8.057, "c": 8.14, "alpha": 110.88, "beta": 95.08, "gamma": 114.78}, "sites": [["Fe", "1a", 0, 0, 0], ["Fe", "2i", 0.0214, 0.3376, 0.336], ["Fe", "2i", 0.1691, 0.7287, 0.0562], ["Fe", "2i", 0.1808, 0.3973, 0.7178], ["Fe", "2i", 0.1785, 0.0604, 0.3962], ["Fe", "2i", 0.3317, 0.1078, 0.7823], ["Fe", "2i", 0.3343, 0.4488, 0.1171], ["Fe", "2i", 0.3365, 0.7698, 0.4476], ["Fe", "2i", 0.4984, 0.8208, 0.8255], ["O", "2i", 0.0688, 0.8533, 0.5094], ["O", "2i", 0.0878, 0.5505, 0.1999], ["O", "2i", 0.1061, 0.2118, 0.865], ["O", "2i", 0.2271, 0.2209, 0.2378], ["O", "2i", 0.2231, 0.5805, 0.5972], ["O", "2i", 0.2545, 0.907, 0.9201], ["O", "2i", 0.4036, 0.6273, 0.9602], ["O", "2i", 0.4132, 0.311, 0.6561], ["O", "2i", 0.4406, 0.9838, 0.3132]], "relaxed_in": "r²SCAN+U (U = 2.5 eV on Fe)", "starting_structure": "a calculated one from the Materials Project"}, "ground_state": {"method": "r²SCAN+U", "program": "dft", "energy_above_hull_meV_per_atom": 32, "band_gap_eV": 1.42, "magnetic_order": "antiferromagnetic", "kind_of_order_is_decided_in_this_method": false}, "notes_on_the_results": {"notes": ["With 2% less and more volume (steps of 0.02 in ln V), and the shape and atoms relaxed, in the same magnetic order, the pressure changes by +3.47 and −3.15 GPa, which is a bulk modulus of 165 GPa. Each 1% of volume changes a by 0.32%, b by 0.33% and c by 0.32%, and the angles too.", "The r²SCAN+U gap changes by −29 meV when squeezed and by +29 meV when stretched, so dE/d ln V is 1.46 eV and dE/dP is −8.8 meV per GPa.", "The least direct gap is given no slope, since the cell folds the bands of a smaller one.", "The integral of the spin density's size, which is 1.88 μB per atom, changes by −0.22% when squeezed and by +0.21% when stretched, so d ln m/d ln V is 0.11.", "The remaining notes are on the crystal's structure and ground state.", "Started from a learned potential's guess instead, DFT relaxes the crystal into another form, with space group P-1 and 10.41 Å³ per atom, which is 6 meV per atom lower, and which the energy above the hull doesn't count.", "The lowest calculated mixture of competing phases rests on the fitted energy of Fe, with which that metal's compounds are usually off by 0.1 eV for each of its atoms, and seldom by over 0.3. Alloys and other metal-rich compounds of Fe are left out in r²SCAN+U, and one of them might lower the mixture."]}, "run_times": {"this_property": ["r²SCAN+U relaxation in a fixed cell, 9 runs (70 atoms, 60 k-points, spin-polarised): from 9.6 min (4 steps) to 17 min (6 steps) on 16 vCPUs (AMD EPYC), summing to 2.0 h.", "r²SCAN+U single point with band energies, 3 runs (70 atoms, 60 k-points, bands at 65 k-points, spin-polarised): 3.0 to 5.2 min each on 16 vCPUs (AMD EPYC), summing to 12 min.", "Together these used 35 vCPU-hours."]}}